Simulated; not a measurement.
{"material": "amorphous Ge₂₅S₆₇Se₈", "nominal_atomic_percent": {"Ge": 25.0, "S": 67.0, "Se": 8.0}, "how_its_cells_were_made": "A learned potential (a NEP) cooled 6 melts of about 100 atoms (starting temperature 1200 K) at 0.7 K/ps, under 0.3 GPa, and another, PET-MAD, annealed them. VASP, in r²SCAN+rVV10 without spin, then relaxed each glass's atoms and volume at 0 K. The melts were cooled under a load, which was chosen to bring six trial glasses near their measured densities. So fast a quench leaves more disorder than a real glass has, and the composition may really crystallise or unmix.", "cell": "Number 6 of 6. One cell's values scatter about the glass's.", "atoms_in_the_cell": {"Ge": 25, "S": 67, "Se": 8}, "structure": {"method": "A learned potential's quench, last relaxed in r²SCAN+rVV10 by our DFT code.", "cubic_cell_side_angstrom": 14.119, "positions_angstrom": {"Ge": [[9.52, 11.27, 9.03], [12.47, 13.58, 12.71], [1.69, 12.83, 12.92], [12.78, 6.82, 2.86], [7.84, 0.02, 8.02], [11.79, 3.64, 1.99], [5.97, 5.36, 5.29], [13.75, 10.65, 11.44], [0.52, 2.02, 12.21], [6.53, 8.85, 2.13], [2.44, 0.1, 4.35], [6.79, 0.62, 0.56], [3.6, 1.75, 2.23], [10.43, 12.85, 1.53], [0.23, 0.18, 7.02], [6.9, 3.58, 12.24], [1.47, 11.17, 6.4], [11.11, 13.67, 7.08], [5.72, 3.49, 1.25], [12.04, 6.19, 13.72], [0.87, 8.13, 5.24], [8.58, 10.85, 3.57], [11.58, 8.82, 11.44], [1.27, 4.77, 12.9], [12.26, 6.25, 6.3]], "S": [[12.56, 9.87, 13.16], [6.15, 2.46, 6.99], [6.17, 7.24, 6.49], [11.56, 0.94, 8.79], [13.44, 1.71, 8.36], [8.81, 13.25, 9.82], [9.11, 14.07, 6.16], [1.94, 1.31, 6.15], [11.3, 11.51, 7.72], [3.35, 5.58, 13.17], [9.35, 7.16, 7.53], [4.57, 1.71, 0.17], [11.24, 4.27, 6.66], [10.85, 6.8, 11.94], [11.71, 11.21, 2.38], [5.55, 10.8, 2.78], [13.58, 4.75, 2.69], [14.01, 13.02, 0.11], [1.96, 0.44, 11.53], [0.94, 2.97, 0.07], [3.88, 3.94, 2.46], [1.8, 10.91, 11.75], [8.76, 4.47, 11.36], [10.44, 13.05, 13.44], [12.34, 1.43, 2.05], [3.84, 4.71, 5.57], [3.33, 12.46, 0.31], [11.37, 7.37, 8.03], [10.52, 0.63, 2.69], [12.74, 13.78, 5.56], [13.86, 9.76, 6.24], [7.55, 1.54, 12.62], [8.33, 12.2, 1.8], [3.24, 9.9, 6.9], [3.04, 8.69, 5.25], [5.01, 3.64, 10.98], [6.61, 5.74, 3.15], [4.23, 5.51, 11.32], [11.41, 7.3, 4.54], [1.53, 1.05, 2.52], [7.26, 2.28, 2.18], [0.88, 3.81, 10.92], [5.86, 13.21, 7.37], [11.4, 7.51, 1.26], [8.61, 5.48, 8.36], [5.11, 8.94, 13.12], [5.09, 10.68, 12.06], [7.29, 3.57, 5.65], [5.03, 12.35, 13.27], [11.18, 4.16, 14.04], [11.39, 3.06, 5.04], [6.53, 4.98, 13.97], [6.55, 11.09, 4.57], [5.45, 6.19, 8.13], [12.47, 1.6, 12.15], [1.07, 12.53, 8.11], [4.58, 0.53, 3.83], [6.4, 10.03, 8.64], [0.11, 6.59, 13.45], [7.35, 2.13, 8.63], [13.28, 9.03, 9.99], [8.05, 6.06, 10.3], [10.16, 3.82, 3.53], [7.98, 10.55, 7.52], [8.5, 8.66, 3.1], [0.37, 6.19, 6.27], [5.17, 7.15, 2.68]], "Se": [[10.79, 11.23, 4.4], [3.39, 5.75, 7.52], [7.15, 8.75, 13.98], [0.63, 8.1, 2.89], [12.74, 12.6, 10.62], [9.46, 9.72, 10.81], [5.31, 12.05, 9.08], [1.61, 12.04, 4.2]]}}, "density": {"method": "The volume that VASP's r²SCAN+rVV10 gave after the learned potential's quench.", "known_error": "It was about 4% under the measured density in 32 chalcogenide glasses and films.", "g_per_cm3": 2.71}, "thermal_conductivity": {"method": "Calculated by the harmonic theory of Allen and Feldman, in r²SCAN+rVV10 without spin, by our plane-wave PAW DFT code. That relaxed the cell's atoms again at its volume, to 0.003 eV/Å, and found its force constants by perturbation theory, at 300 eV and Γ. They were interpolated to 4×4×4 wavevectors, with the long-ranged forces of the Born charges. A mode's diffusivity sums its couplings to the others by the heat flux, and we gave that sum's delta function a Gaussian's standard deviation of 0.6 meV, which is four spacings of the lower half of the modes. The modes have Bose–Einstein statistics, and the structure is frozen at every temperature. Anharmonicity, the long free paths of sound waves, any electrons' heat and a film's interfaces are left out.", "known_error": "It usually reads low, and it failed its check on changes. For about 35 chalcogenide glasses and films at room temperature, it gave a median of about 0.75 of the measured value, and 0.6 to 1.15 for eight in ten. Most bulk selenides read about 0.7, as did Ge₂Sb₂Te₅, the best-measured film, while one laboratory's films and two Te-rich glasses mostly read high. It followed the changes among bulk Ge–Ga–Se glasses, but among like tellurides it did worse than assuming none. Other temperatures are unchecked, and many such glasses soften or crystallise below 600 K.", "at_300_k_w_per_m_k": 0.167, "along_x_y_and_z_at_300_k_w_per_m_k": [0.146, 0.209, 0.145], "by_temperature_w_per_m_k": {"100 K": 0.137, "150 K": 0.152, "200 K": 0.16, "250 K": 0.164, "300 K": 0.167, "400 K": 0.17, "500 K": 0.171, "600 K": 0.172}}, "dielectric_response": {"method": "Perturbation theory in r²SCAN+rVV10 by our DFT code, on one shifted k-point, with the ions' part from the harmonic modes at Γ. One soft mode can dominate that part in a cell.", "known_error": "These weren't checked against measurements, and defect levels in a quenched cell's gap can inflate them. In 99 chalcogenide cells the electronic constant was a median 6% above that of a method in VASP, and the static one 9%.", "electronic_dielectric_constant": 4.59, "static_dielectric_constant": 5.87, "mean_born_charges_e": {"Ge": 2.42, "S": -0.83, "Se": -0.59}}, "run_times": ["r²SCAN+rVV10 relaxation, perturbation theory with a field and Allen–Feldman sums in our DFT code (100 atoms): 648 s on 16 vCPUs (AMD EPYC)."]}